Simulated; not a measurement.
{"formula": "CsAuI4O12", "space_group": "P-1", "property": "orbital make-up of the electronic states", "method": {"name": "r²SCAN, with Löwdin's projections of the states", "program": "our DFT code", "known_error": "In our tests on 61 crystals, our DFT code and VASP agreed within 0.05 eV on a centre and 1 point on a share nine times in ten, but another choice of orbitals often changes a share by 10 to 60% of itself, and typically moves a centre by 0.1 eV, or by 0.3 for an early metal's d and 0.7 for a metal's p."}, "notes": ["Our DFT code projects the states on free atoms' orbitals, made orthogonal by Löwdin's method, and our own script averages over energy, so counts and shares are approximate.", "A shell's centre is the mean energy of the middle 80% of its filled states, over all its element's atoms, and its marks are the means around their 10% and 90% points. Its count includes its share of the bonds, so a formally empty shell has one too.", "What a shell has below the lowest energy that is counted, as in the 2s bands of N, O and F, is left out, so its count can be short.", "Energies are from the valence-band top, and states are counted down to −12 eV, or −17 for Cs 5p. A shell may have gaps between its marks, so its centre is a mean and needn't be a level. Weight in a distant band can pull a mark far out, and the centre too.", "The shares of the highest filled and the lowest empty state are means over any states that are degenerate with them. Those within 0.3 eV can differ, since a flatter band nearby can outweigh that state.", "The rest of the states lies in shells that aren't named, such as most elements' outer s, or in no orbital, as between the atoms. Most metals' empty p shells aren't projected on, so their neighbours' counts and shares take in part of that weight.", "The empty d shell of Cs isn't projected on, so the other atoms' shares take in part of that weight.", "These states are calculated without spin–orbit coupling, which would split Au 5d, Cs 5p and I 5p.", "The remaining notes are on the crystal's structure and ground state.", "In our tests on compounds of Rh, Ir, Pd, Pt or Au with oxygen or a halogen, the gap in r²SCAN was typically 30 to 50% narrower than HSE06's, which may itself be too wide."], "values": {"filled_shells": {"Cs 5p": {"electrons_per_atom": 6.0, "centre_eV": -5.42, "lower_mark_eV": -5.9, "upper_mark_eV": -4.1}, "Au 5d": {"electrons_per_atom": 8.8, "centre_eV": -3.4, "lower_mark_eV": -6.4, "upper_mark_eV": -0.7}, "I 5p": {"electrons_per_atom": 2.2, "centre_eV": -4.97, "lower_mark_eV": -7.7, "upper_mark_eV": -2.0}, "O 2p": {"electrons_per_atom": 4.9, "centre_eV": -2.31, "lower_mark_eV": -5.9, "upper_mark_eV": -0.5}}, "shares_within_0.3_eV_of_the_valence_band_top_percent": {"O 2p": 78, "Au 5d": 10, "I 5p": 5, "the rest": 8}, "shares_within_0.3_eV_of_the_conduction_band_bottom_percent": {"O 2p": 46, "Au 5d": 36, "I 5p": 8, "the rest": 10}, "shares_of_the_highest_filled_state_percent": {"O 2p": 77, "Au 5d": 11, "I 5p": 5, "the rest": 7}, "shares_of_the_lowest_empty_state_percent": {"O 2p": 44, "Au 5d": 35, "I 5p": 11, "the rest": 10}}, "structure": {"cell": {"a": 7.753, "b": 7.965, "c": 10.977, "alpha": 75.13, "beta": 72.15, "gamma": 84.69}, "sites": [["Cs", "2i", 0.0529, 0.1813, 0.1428], ["Au", "2i", 0.4301, 0.9513, 0.7886], ["I", "2i", 0.2426, 0.3471, 0.7488], ["I", "2i", 0.2314, 0.7932, 0.4667], ["I", "2i", 0.2857, 0.287, 0.4145], ["I", "2i", 0.3374, 0.661, 0.1008], ["O", "2i", 0.047, 0.4127, 0.8631], ["O", "2i", 0.0581, 0.3125, 0.3991], ["O", "2i", 0.1368, 0.3215, 0.6276], ["O", "2i", 0.1782, 0.9815, 0.5342], ["O", "2i", 0.2222, 0.1097, 0.845], ["O", "2i", 0.3008, 0.7591, 0.9342], ["O", "2i", 0.2933, 0.8493, 0.1666], ["O", "2i", 0.3086, 0.6532, 0.5971], ["O", "2i", 0.3444, 0.5143, 0.3404], ["O", "2i", 0.3632, 0.2126, 0.2526], ["O", "2i", 0.4194, 0.3533, 0.9442], ["O", "2i", 0.4817, 0.8569, 0.3724]], "relaxed_in": "r²SCAN", "starting_structure": "a measured one from the Crystallography Open Database"}, "ground_state": {"method": "r²SCAN", "program": "our DFT code", "energy_above_hull_meV_per_atom": 0, "magnetic_order": "none"}, "notes_on_the_results": {"notes": ["The highest energy at which Cs 5p holds most of the states is −5.44 eV, with no empty range between that and the next filled states."]}, "run_times": {"this_property": ["Our DFT code, r²SCAN single point with density of states (36 atoms, 48 k-points, 384-point k-mesh for the density of states): 3.4 min on 16 vCPUs (AMD EPYC)."]}}